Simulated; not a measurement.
{"formula": "Er2CdS4", "space_group": "Fd-3m", "property": "an insulator's band gap by Slater's half-occupation idea, a semilocal stand-in for GW", "method": {"name": "the DFT-1/2 method, starting from the crystal as relaxed in r²SCAN", "program": "VASP 6.6.1; Quantum ESPRESSO 7.5 for the free atoms' tabulated potentials", "run_in": "PBEsol-1/2", "in_general": "Ferreira, Marques and Teles's method (2008) adds to PBEsol the change in an atom's potential on losing half an electron, cut off to give the widest gap. It is self-consistent, without spin–orbit coupling. Against Tran and Blaha's measured gaps (2017), ours average 0.3 eV too wide for 32 semiconductors (at worst 1.0), and too narrow for five wide-gap oxides (0.5), seven wide-gap halides (1.0), and copper(I) oxide and halides (0.9). Quantum ESPRESSO's atomic code gives that change in the potential, and VASP the levels. Our own scripts trim the change, add it to the PAW data, choose the shells and radii, and find the band edges.", "caveats": ["Its base functional and its rule for d shells were kept here partly because the alternatives overshot measured gaps further, and this crystal may have been among those compared.", "Our PAW files hold the 4f electrons of Er in the core, as those of a trivalent ion, so its 4f moments and levels are left out unless a method treats that shell by name."]}, "structure": {"origin_choice": 2, "cell": {"a": 11.155}, "sites": [["Er", "16c", 0, 0, 0], ["Cd", "8b", 0.375, 0.375, 0.375], ["S", "32e", 0.2425, 0.2425, 0.2425]], "relaxed_in": "r²SCAN", "starting_structure": "a measured one from the Crystallography Open Database"}, "values": {"band_gap_in_PBEsol-1/2_in_eV": 2.6, "excess_of_the_least_direct_gap_over_the_band_gap_in_PBEsol-1/2_in_eV": 0}, "notes_on_the_results": {"notes": ["Band gap in PBEsol-1/2, by VASP, on the structure that r²SCAN gave: 2.60 eV, direct, at Γ.", "In plain PBEsol, the valence top's projection on the atoms' orbitals is 87% S p. Half an electron was taken from S 3p.", "The radius was scanned on a coarser k-mesh, where plain PBEsol gives a gap of 0.98 eV. With S 3p's potential cut off at 1.57, 1.83 and 2.14 Å, the gap is 2.40, 2.60 and 2.40 eV, so 1.83 Å was taken.", "With the correction, the projection is 86% S p at the valence top, and 46% Er d and 39% Cd s at the conduction bottom.", "Band gap in r²SCAN itself, by our DFT code in the ground state: 1.58 eV, direct, at Γ."]}, "run_times": {"this_calculation": ["VASP, PBEsol-1/2 ground state and band-edge search, with the coarser runs that choose the correction (14 atoms, 3×3×3 k-mesh): 2.2 min on 16 vCPUs (Intel Xeon)."]}}